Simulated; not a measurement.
{"subject": "Diffusion of Ni along the coincidence interface of Cu(111) with Al-terminated α-Al2O3(0001)", "series": ["Solutes and the host's own atoms diffusing along the coincidence interface of Cu(111) with Al-terminated α-Al2O3(0001), in which the moving element changes", "Diffusion of Ni along interfaces of Cu (fcc), in which the liner or cap changes"], "method": "Plane-wave PAW r²SCAN, at a cutoff of 540 eV, with no spin–orbit coupling, zero-point energy, tunnelling or entropy. The periodic cell has 175 sites and one defect, 9.1 Å from its images. Its size is fixed, as are the atoms at its second interface, 15.0 Å away through the Cu and 10.1 Å on the other side. The perfect crystal's cell has 108 sites, and meshes that are about as dense. A learned potential proposed the defect's forms and the hops between them, some of several atoms at once, from 4.5 Å into the Cu, where heights are negative, to 1.0 Å beyond the interface. The guest wasn't tried on the sites of the Al2O3 or inside that, where it may lie lower. An optimiser of ours then relaxed on r²SCAN's forces the forms that might be lowest, and the forms and saddles of the lowest routes, aiming at 0.03 eV/Å, on 6 k-points and with a Gaussian smearing of 0.25 eV. It passed by those of the host's hops that the potential, corrected by the case's DFT results, put about 0.3 eV or more under their route's top. Hops in which atoms pass from site to site in a ring round the cell were left out. Each relaxed hop was traced from end to end, in steps that move no atom by more than about 1 Å, so a short one may have no points but its ends and its top. No frequencies were calculated. Each energy is a single point on 33 k-points, with a search for lower electronic states, extrapolated from a smearing of 0.15 eV. There the program solves a few k-points and interpolates to the rest, and the search's trials take a coarser mesh. The other methods are such single points on r²SCAN's deciding structures, on 33 k-points, scaled to their own volume of Cu: PBEsol (510 eV, lengths × 0.9964) and RPBE (510 eV, lengths × 1.0269). Lengths, charges and moments are r²SCAN's. A route is a chain of hops that carries Ni on without end, at least partly along the named direction, and its migration barrier is its highest point over that defect's lowest form. A guest and its vacancy or extra atom travel together, within about half the cell's width, so routes on which they part are left out. Each activation energy counts from the lowest state in its own cell, so where the interface binds the mover it can have a higher one than the crystal and still carry more. An activation energy adds the cost of forming that defect from the lowest state of Ni in the same cell, with the host's atoms taken from or given to the perfect crystal.", "known_errors": "In random cases without a gap, a second search, twice as hard and on another potential, changed the easiest direction's value by 0.03 eV on average (2% of the mean value), and by over 0.1 eV in 4 of 32, and the other direction's by 0.02 eV on average (1% of the mean value), and by over 0.1 eV in 3 of 32. In tests, mostly of metals' grain boundaries, a new search in a cell of about twice the area changed the easiest direction's value by 0.15 eV on average (8% of the mean value), and by over 0.1 eV in 7 of 12, and the other direction's by 0.13 eV on average (6% of the mean value), and by over 0.1 eV in 3 of 11. One ordered boundary or interface at 0 K isn't a real one, which is more disordered and has many routes.", "lab_check": "This sort missed its lab check, of activation energies along wires' interfaces. Differences between liners or caps were off by 0.39 eV, or 128% of their measured size. Real liners and caps are often amorphous, and ours are crystals.", "clean_interface": {"method": "r²SCAN", "surface_cells_of_wire_and_partner": [13, 4], "angle_between_their_shortest_lattice_vectors_deg": 13.9, "wire_strain_percent": 0, "partner_principal_strains_percent": [-4.2, -4.2], "wire_thickness_A": 15.0, "partner_thickness_A": 10.1, "wire_atoms_in_a_full_layer": 13, "wire_atoms_added_at_the_interface": 4, "wires_outer_layers": [{"atoms": 4, "spacing_from_the_partners_first_layer_A": 0.79}, {"atoms": 13, "spacing_from_the_partners_first_layer_A": 2.64}], "pairs_across_the_interface": {"Cu-Al": {"shortest_A": 2.63, "within_3.04_A": {"pairs_per_nm2": 30.6, "mean_A": 2.77}}, "Cu-O": {"shortest_A": 2.0, "within_2.38_A": {"pairs_per_nm2": 16.7, "mean_A": 2.08}}}, "work_of_parting_one_layer_within_the_wire_J_m2": 2.94, "found_by": "learned potentials' searches over translations and the number of the wire's atoms, with the lowest forms relaxed in r²SCAN. The orientation and termination were chosen, and the interface was kept sharp."}, "doubts": ["Some of these results are doubtful; see the notes after them."], "in_the_perfect_crystal": [{"defect": "Ni on a site", "searched": {"PET-MAD": {"starts": 5, "forms": 1}, "r²SCAN": {"forms": 1}}, "forms": [{"form": "A", "Ni": {"neighbours_A": {"Cu": [2.51, 2.51, 2.51, 2.51, 2.52, 2.52, 2.52, 2.52, 2.52, 2.52, 2.52, 2.52]}, "next_atom_beyond_those_A": 3.57, "Voronoi_volume_A3": 11.3, "from_the_nearest_Cu_site_A": 0.0, "Bader_charge_e": -0.08, "moment_muB": 0.0}, "over_the_lowest_form_eV": {"r²SCAN": 0.0}}], "lowest_form_over_the_lowest_state_of_Ni_here_eV": {"r²SCAN": 0.0, "PBEsol": 0.0, "RPBE": 0.0}}, {"defect": "Ni in place of Cu, with one Cu vacancy", "searched": {"PET-MAD": {"starts": 20, "forms": 6, "paths": 10}, "r²SCAN": {"forms": 6, "paths": 2}}, "forms": [{"form": "A", "Ni": {"neighbours_A": {"Cu": [2.51, 2.51, 2.51, 2.51, 2.51, 2.51, 2.51, 2.51, 2.52, 2.52, 2.52, 2.52]}, "next_atom_beyond_those_A": 3.57, "Voronoi_volume_A3": 11.2, "from_the_nearest_Cu_site_A": 0.01, "Bader_charge_e": -0.09, "moment_muB": 0.0}, "emptiest_Cu_site_before_it_was_emptied": {"neighbours_A": {"Cu": [2.53, 2.53, 2.53, 2.53, 2.53, 2.53, 2.53, 2.53, 2.53, 2.53, 2.53, 2.53]}, "next_atom_beyond_those_A": 3.58, "Voronoi_volume_A3": 11.4}, "nearest_atom_to_that_site_now_A": 2.49, "Ni_to_that_A": 3.57, "over_the_lowest_form_eV": {"r²SCAN": 0.0}}, {"form": "B", "Ni": {"neighbours_A": {"Cu": [2.51, 2.51, 2.51, 2.51, 2.51, 2.51, 2.52, 2.52, 2.52, 2.52, 2.52, 2.54]}, "next_atom_beyond_those_A": 3.57, "Voronoi_volume_A3": 11.3, "from_the_nearest_Cu_site_A": 0.0, "Bader_charge_e": -0.08, "moment_muB": 0.0}, "emptiest_Cu_site_before_it_was_emptied": {"neighbours_A": {"Cu": [2.53, 2.53, 2.53, 2.53, 2.53, 2.53, 2.53, 2.53, 2.53, 2.53, 2.53, 2.53]}, "next_atom_beyond_those_A": 3.58, "Voronoi_volume_A3": 11.4}, "nearest_atom_to_that_site_now_A": 2.49, "Ni_to_that_A": 5.06, "over_the_lowest_form_eV": {"r²SCAN": 0.04}}, {"form": "C", "Ni": {"neighbours_A": {"Cu": [2.49, 2.49, 2.49, 2.49, 2.51, 2.51, 2.51, 2.51, 2.51, 2.51, 2.51]}, "next_atom_beyond_those_A": 3.56, "Voronoi_volume_A3": 11.9, "from_the_nearest_Cu_site_A": 0.0, "Bader_charge_e": -0.08, "moment_muB": 0.0}, "emptiest_Cu_site_before_it_was_emptied": {"neighbours_A": {"Cu": [2.53, 2.53, 2.53, 2.53, 2.53, 2.53, 2.53, 2.53, 2.53, 2.53, 2.53, 2.53]}, "next_atom_beyond_those_A": 3.58, "Voronoi_volume_A3": 11.4}, "nearest_atom_to_that_site_now_A": 2.48, "Ni_to_that_A": 2.53, "over_the_lowest_form_eV": {"r²SCAN": 0.09}}], "lowest_form_over_the_lowest_state_of_Ni_here_eV": {"r²SCAN": 1.14, "PBEsol": 1.24, "RPBE": 0.99}, "main_hops": [{"hop": 1, "between_forms": ["C", "C"], "atoms_that_move_A": [["Ni", 2.52]], "Ni_at_the_top": {"neighbours_A": {"Cu": [2.33, 2.33, 2.33, 2.33, 2.69, 2.7, 2.7, 2.7]}, "next_atom_beyond_those_A": 3.3, "Voronoi_volume_A3": 14.2, "Bader_charge_e": 0.02, "moment_muB": -0.0}, "top_over_its_two_ends_eV": {"r²SCAN": [1.05, 1.05]}, "top_over_the_lowest_form_eV": {"r²SCAN": 1.14}}], "lowest_route_in_any_direction": {"hops_in_a_repeat": 5, "repeat_A": 2.53, "highest_hop": 1, "migration_barrier_eV": {"r²SCAN": 1.14, "PBEsol": 1.14, "RPBE": 0.99}}}, {"defect": "Ni as an interstitial, or on a site beside an interstitial Cu atom", "not_calculated": "The learned potential put this defect's forms, and any routes that it found, over 1 eV above another's."}], "at_the_interface": [{"defect": "Ni on a site", "searched": {"PET-MAD": {"starts": 28, "forms": 12}, "r²SCAN": {"forms": 8}}, "forms": [{"form": "A", "Ni": {"height_A": 0.4, "neighbours_A": {"O": [2.0, 2.0, 2.0]}, "next_atom_beyond_those_A": 2.42, "Voronoi_volume_A3": 11.0, "from_the_nearest_Cu_site_A": 0.07, "Bader_charge_e": 0.53, "moment_muB": 1.21}, "over_the_lowest_form_eV": {"r²SCAN": 0.0}}]}, {"defect": "Ni in place of Cu, with one Cu vacancy", "searched": {"PET-MAD": {"starts": 292, "forms": 249, "paths": 600}, "r²SCAN": {"forms": 30, "paths": 14, "further_tops_looked_at": 18}}, "forms": [{"form": "A", "Ni": {"height_A": 0.41, "neighbours_A": {"O": [1.96, 1.97, 2.03]}, "next_atom_beyond_those_A": 2.3, "Voronoi_volume_A3": 11.3, "from_the_nearest_Cu_site_A": 0.15, "Bader_charge_e": 0.63, "moment_muB": 1.29}, "emptiest_Cu_site_before_it_was_emptied": {"height_A": 0.31, "neighbours_A": {"O": [2.0, 2.07, 2.19], "Cu": [2.27, 2.49, 2.49]}, "next_atom_beyond_those_A": 2.63, "Voronoi_volume_A3": 11.8}, "nearest_atom_to_that_site_now_A": 1.87, "Ni_to_that_A": 4.43, "over_the_lowest_form_eV": {"r²SCAN": 0.0}}, {"form": "B", "Ni": {"height_A": -1.59, "neighbours_A": {"Cu": [2.36, 2.43, 2.46, 2.48, 2.48, 2.48, 2.49, 2.53, 2.55, 2.57]}, "next_atom_beyond_those_A": 3.18, "Voronoi_volume_A3": 12.3, "from_the_nearest_Cu_site_A": 0.23, "Bader_charge_e": -0.14, "moment_muB": 0.0}, "emptiest_Cu_site_before_it_was_emptied": {"height_A": 0.31, "neighbours_A": {"O": [2.0, 2.07, 2.19], "Cu": [2.27, 2.49, 2.49]}, "next_atom_beyond_those_A": 2.63, "Voronoi_volume_A3": 11.8}, "nearest_atom_to_that_site_now_A": 1.85, "Ni_to_that_A": 4.15, "over_the_lowest_form_eV": {"r²SCAN": 0.38}}, {"form": "C", "Ni": {"height_A": -3.61, "neighbours_A": {"Cu": [2.38, 2.48, 2.48, 2.5, 2.5, 2.5, 2.51, 2.51, 2.55, 2.56, 2.57, 2.59]}, "next_atom_beyond_those_A": 3.53, "Voronoi_volume_A3": 11.2, "from_the_nearest_Cu_site_A": 0.05, "Bader_charge_e": -0.08, "moment_muB": 0.0}, "emptiest_Cu_site_before_it_was_emptied": {"height_A": 0.33, "neighbours_A": {"O": [2.07, 2.07, 2.07]}, "next_atom_beyond_those_A": 2.39, "Voronoi_volume_A3": 11.4}, "nearest_atom_to_that_site_now_A": 2.06, "Ni_to_that_A": 4.66, "over_the_lowest_form_eV": {"r²SCAN": 0.46}}, {"form": "D", "Ni": {"height_A": -1.58, "neighbours_A": {"Cu": [2.41, 2.45, 2.45, 2.46, 2.5, 2.51, 2.51, 2.54, 2.54, 2.58]}, "next_atom_beyond_those_A": 3.25, "Voronoi_volume_A3": 12.7, "from_the_nearest_Cu_site_A": 0.04, "Bader_charge_e": -0.11, "moment_muB": 0.0}, "emptiest_Cu_site_before_it_was_emptied": {"height_A": -3.61, "neighbours_A": {"Cu": [2.44, 2.5, 2.51, 2.51, 2.52, 2.52, 2.53, 2.54, 2.57, 2.57, 2.6, 2.6]}, "next_atom_beyond_those_A": 3.56, "Voronoi_volume_A3": 11.5}, "nearest_atom_to_that_site_now_A": 2.25, "Ni_to_that_A": 3.52, "over_the_lowest_form_eV": {"r²SCAN": 1.24}}, {"form": "E", "Ni": {"height_A": -1.58, "neighbours_A": {"Cu": [2.38, 2.39, 2.44, 2.47, 2.48, 2.5, 2.52, 2.54, 2.56]}, "next_atom_beyond_those_A": 3.26, "Voronoi_volume_A3": 13.2, "from_the_nearest_Cu_site_A": 0.03, "Bader_charge_e": -0.1, "moment_muB": 0.0}, "emptiest_Cu_site_before_it_was_emptied": {"height_A": -3.66, "neighbours_A": {"Cu": [2.4, 2.48, 2.49, 2.5, 2.51, 2.51, 2.52, 2.53, 2.53, 2.57, 2.58, 2.64]}, "next_atom_beyond_those_A": 3.52, "Voronoi_volume_A3": 11.3}, "nearest_atom_to_that_site_now_A": 2.26, "Ni_to_that_A": 2.51, "over_the_lowest_form_eV": {"r²SCAN": 1.33}}], "main_hops": [{"hop": 1, "between_forms": ["one that isn't listed", "one that isn't listed"], "atoms_that_move_A": [["Cu", 2.37]], "Cu_at_the_top": {"height_A": -3.57, "neighbours_A": {"Cu": [2.33, 2.35, 2.36, 2.4, 2.67, 2.74, 2.75], "Ni": [2.49]}, "next_atom_beyond_those_A": 3.08, "Voronoi_volume_A3": 14.0, "Bader_charge_e": 0.07, "moment_muB": 0.0}, "top_over_the_lowest_form_eV": {"r²SCAN": 1.8}}, {"hop": 2, "between_forms": ["one that isn't listed", "one that isn't listed"], "atoms_that_move_A": [["Cu", 2.41]], "Cu_at_the_top": {"height_A": -3.55, "neighbours_A": {"Cu": [2.32, 2.36, 2.36, 2.42, 2.5, 2.67, 2.76, 2.76]}, "next_atom_beyond_those_A": 3.05, "Voronoi_volume_A3": 14.0, "Bader_charge_e": 0.08, "moment_muB": 0.0}, "top_over_the_lowest_form_eV": {"r²SCAN": 1.81}}, {"hop": 3, "between_forms": ["B", "D"], "atoms_that_move_A": [["Cu", 2.63], ["Cu", 2.39], ["Cu", 1.85]], "Cu_at_the_top": {"height_A": -3.42, "neighbours_A": {"Cu": [2.31, 2.33, 2.4, 2.44, 2.62, 2.67, 2.75, 2.81, 2.88]}, "next_atom_beyond_those_A": 3.16, "Voronoi_volume_A3": 14.0, "Bader_charge_e": 0.09, "moment_muB": -0.0}, "top_over_its_two_ends_eV": {"r²SCAN": [1.47, 0.61]}, "top_over_the_lowest_form_eV": {"r²SCAN": 1.85}}, {"hop": 4, "between_forms": ["E", "C"], "atoms_that_move_A": [["Ni", 2.46], ["Cu", 2.33]], "Ni_at_the_top": {"height_A": -2.46, "neighbours_A": {"Cu": [2.27, 2.29, 2.33, 2.34, 2.36, 2.55, 2.69, 2.79]}, "next_atom_beyond_those_A": 2.91, "Voronoi_volume_A3": 12.7, "Bader_charge_e": -0.07, "moment_muB": 0.0}, "top_over_its_two_ends_eV": {"r²SCAN": [0.52, 1.39]}, "top_over_the_lowest_form_eV": {"r²SCAN": 1.85}}], "lowest_route_along_[-101]": {"hops_in_a_repeat": 49, "repeat_A": {"[-101]": 6.32, "[1-21]": 6.57}, "highest_hop": 4, "migration_barrier_eV": {"r²SCAN": 1.85, "PBEsol": 1.56, "RPBE": 1.39}}, "lowest_route_along_[1-21]": {"hops_in_a_repeat": 49, "repeat_A": {"[-101]": 6.32, "[1-21]": 6.57}, "highest_hop": 4, "migration_barrier_eV": {"r²SCAN": 1.85, "PBEsol": 1.56, "RPBE": 1.39}}}, {"defect": "Ni as an interstitial, or on a site beside an interstitial Cu atom", "searched": {"PET-MAD": {"starts": 177, "forms": 35, "paths": 292}, "r²SCAN": {"forms": 15, "paths": 6, "further_tops_looked_at": 8}}, "forms": [{"form": "A", "Ni": {"height_A": 0.38, "neighbours_A": {"O": [2.0, 2.0, 2.09]}, "next_atom_beyond_those_A": 2.31, "Voronoi_volume_A3": 11.3, "from_the_nearest_Cu_site_A": 0.08, "Bader_charge_e": 0.5, "moment_muB": 1.18}, "Cu_atom_farthest_off_a_site": {"height_A": 0.11, "neighbours_A": {"O": [2.1, 2.39, 2.4], "Cu": [2.31, 2.31, 2.59, 2.64, 2.66], "Al": [2.64, 2.74], "Ni": [2.71]}, "next_atom_beyond_those_A": 2.83, "Voronoi_volume_A3": 11.3, "from_the_nearest_Cu_site_A": 2.08}, "Ni_to_that_A": 2.71, "host_atoms_well_off_their_sites": 1, "over_the_lowest_form_eV": {"r²SCAN": 0.0}}, {"form": "B", "Ni": {"height_A": 0.25, "neighbours_A": {"O": [2.01, 2.24, 2.26], "Cu": [2.35, 2.35]}, "next_atom_beyond_those_A": 2.63, "Voronoi_volume_A3": 10.9, "from_the_nearest_Cu_site_A": 2.16, "Bader_charge_e": 0.32, "moment_muB": 0.95}, "over_the_lowest_form_eV": {"r²SCAN": 0.26}}, {"form": "C", "Ni": {"height_A": 0.38, "neighbours_A": {"O": [1.99, 1.99, 2.11], "Cu": [2.29]}, "next_atom_beyond_those_A": 2.54, "Voronoi_volume_A3": 11.7, "from_the_nearest_Cu_site_A": 0.15, "Bader_charge_e": 0.53, "moment_muB": 1.2}, "Cu_atom_farthest_off_a_site": {"height_A": 0.1, "neighbours_A": {"O": [2.06, 2.35], "Cu": [2.21, 2.44, 2.54, 2.61], "Al": [2.61, 2.66]}, "next_atom_beyond_those_A": 2.68, "Voronoi_volume_A3": 11.9, "from_the_nearest_Cu_site_A": 1.66}, "Ni_to_that_A": 2.98, "host_atoms_well_off_their_sites": 1, "over_the_lowest_form_eV": {"r²SCAN": 0.32}}], "main_hops": [{"hop": 1, "between_forms": ["one that isn't listed", "A"], "atoms_that_move_A": [["Cu", 2.61], ["Ni", 2.21]], "Ni_at_the_top": {"height_A": 0.14, "neighbours_A": {"O": [1.9]}, "next_atom_beyond_those_A": 2.3, "Voronoi_volume_A3": 11.8, "Bader_charge_e": 0.2, "moment_muB": 0.81}, "top_over_the_lowest_form_eV": {"r²SCAN": 0.87}}, {"hop": 2, "between_forms": ["one that isn't listed", "A"], "atoms_that_move_A": [["Ni", 2.73], ["Cu", 2.68]], "Ni_at_the_top": {"height_A": 0.14, "neighbours_A": {"O": [1.9]}, "next_atom_beyond_those_A": 2.3, "Voronoi_volume_A3": 11.8, "Bader_charge_e": 0.2, "moment_muB": 0.81}, "top_over_the_lowest_form_eV": {"r²SCAN": 0.88}}, {"hop": 3, "between_forms": ["A", "one that isn't listed"], "atoms_that_move_A": [["Ni", 2.67]], "Ni_at_the_top": {"height_A": 0.08, "neighbours_A": {"O": [1.89], "Cu": [2.24, 2.37, 2.44], "Al": [2.51, 2.55]}, "next_atom_beyond_those_A": 2.63, "Voronoi_volume_A3": 12.8, "Bader_charge_e": 0.14, "moment_muB": 0.83}, "top_over_the_lowest_form_eV": {"r²SCAN": 0.9}}, {"hop": 4, "between_forms": ["C", "B"], "atoms_that_move_A": [["Cu", 3.08], ["Ni", 2.71]], "Ni_at_the_top": {"height_A": 0.06, "neighbours_A": {"O": [1.9], "Cu": [2.23, 2.36, 2.42, 2.5], "Al": [2.51]}, "next_atom_beyond_those_A": 2.59, "Voronoi_volume_A3": 12.2, "Bader_charge_e": 0.08, "moment_muB": 0.78}, "top_over_its_two_ends_eV": {"r²SCAN": [0.63, 0.69]}, "top_over_the_lowest_form_eV": {"r²SCAN": 0.95}}], "lowest_route_along_[-101]": {"hops_in_a_repeat": 8, "repeat_A": {"[-101]": 6.32, "[1-21]": 6.57}, "highest_hop": 4, "migration_barrier_eV": {"r²SCAN": 0.95}}, "lowest_route_along_[1-21]": {"hops_in_a_repeat": 8, "repeat_A": {"[-101]": 6.32, "[1-21]": 6.57}, "highest_hop": 4, "migration_barrier_eV": {"r²SCAN": 0.95}}}], "result": {"in the perfect crystal": {"carried_in_r²SCAN_by": "Ni in place of Cu, with one Cu vacancy", "activation_energy_eV": {"r²SCAN": 2.28, "PBEsol": 2.38, "RPBE": 1.98}}, "along [-101]": {"carried_in_r²SCAN_by": "Ni as an interstitial, or on a site beside an interstitial Cu atom", "activation_energy_eV": {"r²SCAN": 1.56}}, "along [1-21]": {"carried_in_r²SCAN_by": "Ni as an interstitial, or on a site beside an interstitial Cu atom", "activation_energy_eV": {"r²SCAN": 1.56}}, "easiest_direction_less_the_perfect_crystal_eV": {"r²SCAN": -0.72}, "with_the_segregation_energy_counted": {"about": "That difference plus the segregation energy is the change in the activation energy of the flux of Ni, while it's dilute and in equilibrium with the perfect crystal. A strongly bound one soon fills its sites, and then gains less."}, "log10_rates": {"about": "The common logarithm of (kT/h) exp(−E/kT), per second, with that activation energy as E. The prefactor is assumed, and entropies and correlation are left out, so it may be off by a few powers of ten.", "at_100_C": {"easiest direction": {"r²SCAN": -8.2, "spread": 0.0}, "perfect crystal": {"r²SCAN": -17.9, "PBEsol": -19.3, "RPBE": -13.9, "spread": 5.4}}, "at_400_C": {"easiest direction": {"r²SCAN": 1.5, "spread": 0.0}, "perfect crystal": {"r²SCAN": -3.9, "PBEsol": -4.7, "RPBE": -1.7, "spread": 3.0}}}}, "structures": {"of": "Ni as an interstitial, or on a site beside an interstitial Cu atom, at the interface, relaxed in r²SCAN", "cell_A": [[8.8491, 2.1896, 0.0], [-6.3208, 6.5688, 0.0], [0.0, 0.0, 25.072]], "interface_at_z_A": 12.54, "symbols": "O O O O O O O O O O O O Al Al Al Al Cu Cu Cu Cu Cu Cu Cu Cu Cu Cu Cu Cu Cu Al Al Al Al O O O O O O O O O O O O Al Al Al Al Al Al Al Al O O O O O O O O O O O O Al Al Al Al Al Al Al Al O O O O O O O O O O O O Al Al Al Al Al Al Al Al Cu Cu Cu Cu Cu Cu Cu Cu Cu Cu Cu Cu Cu Cu Cu Cu Cu Cu Cu Cu Cu Cu Cu Cu Cu Cu Cu Cu Cu Cu Cu Cu Cu Cu Cu Cu Cu Cu Cu Cu Cu Cu Cu Cu Cu Cu Cu Cu Cu Cu Cu Cu Cu Cu Cu Cu Cu Cu Cu Cu Cu Cu Cu Cu Cu Cu Cu Cu Cu Cu Cu Cu Cu Cu Cu Cu Cu Cu Cu Cu Cu Cu Ni", "lowest_form_A": [[1.09, 8.31, 20.95], [-5.21, 5.55, 20.95], [0.33, 1.47, 20.95], [4.24, 5.03, 20.96], [-2.05, 2.28, 20.99], [-2.84, 4.76, 20.97], [-3.32, 7.21, 20.99], [-0.78, 6.64, 20.97], [4.77, 2.58, 20.96], [-0.18, 3.92, 20.97], [2.38, 3.34, 20.96], [1.58, 5.84, 20.99], [3.16, 6.22, 21.51], [6.34, 2.92, 21.51], [-1.26, 5.11, 21.52], [1.89, 1.81, 21.51], [3.82, 5.11, 23.73], [2.57, 7.31, 23.79], [7.57, 2.88, 23.79], [-2.49, 2.88, 23.58], [-3.76, 5.08, 23.58], [1.24, 0.76, 23.79], [0.01, 2.96, 23.58], [-1.26, 5.11, 23.91], [-2.58, 7.28, 23.58], [2.52, 2.94, 23.73], [1.28, 5.16, 23.58], [-0.04, 7.29, 23.58], [5.05, 2.9, 23.73], [4.4, 1.07, 13.65], [1.26, 4.35, 13.61], [-6.3, 6.56, 13.6], [5.67, 5.49, 13.62], [0.21, 5.55, 14.34], [-2.38, 6.14, 14.37], [-1.62, 3.59, 14.36], [3.36, 2.26, 14.35], [0.74, 2.84, 14.29], [-4.78, 6.9, 14.37], [-4.23, 4.48, 14.31], [2.05, 7.26, 14.37], [2.81, 4.69, 14.33], [-1.07, 1.14, 14.38], [5.22, 3.97, 14.36], [-0.36, 8.02, 14.34], [-1.25, 5.1, 15.3], [1.89, 1.83, 15.29], [3.17, 6.19, 15.28], [6.31, 2.92, 15.38], [-0.63, 2.56, 15.66], [-3.79, 5.83, 15.63], [3.78, 3.64, 15.62], [0.64, 6.92, 15.63], [6.72, 4.28, 16.57], [0.52, 1.48, 16.55], [-0.28, 4.09, 16.55], [3.56, 7.56, 16.55], [-2.63, 4.76, 16.54], [2.88, 0.8, 16.55], [2.28, 3.18, 16.54], [4.93, 2.58, 16.57], [4.15, 5.17, 16.54], [-0.87, 6.47, 16.54], [1.79, 5.85, 16.54], [7.3, 1.89, 16.56], [-6.32, 6.56, 17.46], [-3.16, 3.28, 17.47], [-1.9, 7.66, 17.47], [1.27, 4.38, 17.47], [-1.26, 5.11, 17.91], [1.9, 1.82, 17.91], [3.16, 6.2, 17.9], [6.32, 2.92, 17.95], [0.85, 3.02, 18.76], [-1.78, 3.61, 18.77], [-0.97, 1.04, 18.76], [-2.31, 6.3, 18.77], [-4.93, 6.89, 18.76], [-4.13, 4.32, 18.76], [5.28, 4.11, 18.77], [2.65, 4.7, 18.76], [3.45, 2.13, 18.77], [2.12, 7.39, 18.76], [-0.51, 7.98, 18.77], [0.29, 5.41, 18.77], [-0.63, 2.55, 19.81], [-3.79, 5.84, 19.81], [3.79, 3.65, 19.82], [0.64, 6.93, 19.81], [-6.32, 6.57, 20.03], [5.68, 5.48, 20.05], [4.43, 1.1, 20.05], [1.27, 4.37, 20.04], [5.08, 4.37, 0.65], [3.82, 6.58, 0.68], [-6.32, 6.57, 0.72], [-1.25, 2.22, 0.64], [-2.56, 4.35, 0.68], [-3.77, 6.55, 0.64], [1.25, 2.21, 0.68], [0.05, 4.38, 0.68], [-1.28, 6.62, 0.68], [3.78, 2.19, 0.65], [2.53, 4.4, 0.65], [1.24, 6.57, 0.64], [6.32, 2.17, 0.68], [6.34, 3.66, 2.7], [5.06, 5.84, 2.73], [-5.04, 5.84, 2.73], [0.01, 1.47, 2.73], [-1.25, 3.66, 2.71], [-2.52, 5.84, 2.71], [2.53, 1.46, 2.7], [1.28, 3.66, 2.72], [-0.0, 5.85, 2.71], [5.05, 1.48, 2.72], [3.8, 3.66, 2.7], [2.53, 5.86, 2.7], [1.26, 8.03, 2.73], [-2.52, 2.93, 4.77], [-3.79, 5.12, 4.78], [1.27, 0.74, 4.78], [0.01, 2.94, 4.77], [-1.26, 5.12, 4.78], [-2.53, 7.31, 4.77], [2.54, 2.94, 4.76], [1.26, 5.13, 4.77], [0.0, 7.31, 4.77], [5.06, 2.94, 4.76], [3.8, 5.12, 4.77], [2.53, 7.31, 4.79], [7.6, 2.94, 4.78], [-1.25, 2.21, 6.84], [-2.53, 4.39, 6.84], [-3.79, 6.59, 6.86], [1.28, 2.21, 6.82], [-0.01, 4.4, 6.84], [-1.26, 6.58, 6.82], [3.79, 2.21, 6.81], [2.53, 4.42, 6.81], [1.26, 6.59, 6.85], [6.33, 2.2, 6.8], [5.07, 4.39, 6.81], [3.8, 6.59, 6.84], [-6.31, 6.59, 6.84], [0.05, 1.49, 8.87], [-1.3, 3.68, 8.93], [-2.49, 5.87, 8.9], [2.54, 1.48, 8.93], [-0.0, 5.84, 8.91], [5.04, 1.48, 8.81], [4.94, 2.94, 10.77], [2.53, 5.89, 8.93], [1.28, 8.06, 8.87], [6.35, 3.66, 8.88], [5.07, 5.81, 8.87], [-5.06, 5.86, 8.91], [1.3, 0.72, 11.08], [0.07, 3.01, 10.84], [-1.25, 5.12, 11.08], [-2.53, 7.3, 11.07], [2.49, 2.97, 10.92], [1.27, 5.14, 11.03], [-0.07, 7.39, 10.82], [6.25, 2.66, 12.65], [3.79, 5.14, 10.94], [2.55, 7.35, 11.06], [7.74, 2.98, 10.91], [-2.53, 2.86, 11.13], [-3.74, 5.01, 10.81], [0.91, 6.76, 12.8], [3.8, 3.62, 12.81], [-3.8, 6.04, 12.83], [1.28, 3.7, 8.84], [3.76, 3.69, 8.81], [-0.79, 2.48, 12.91]], "top_of_the_easiest_route_A": [[1.09, 8.31, 20.95], [-5.21, 5.55, 20.95], [0.33, 1.47, 20.95], [4.24, 5.03, 20.96], [-2.05, 2.28, 20.99], [-2.84, 4.76, 20.97], [-3.32, 7.21, 20.99], [-0.78, 6.64, 20.97], [4.77, 2.58, 20.96], [-0.18, 3.92, 20.97], [2.38, 3.34, 20.96], [1.58, 5.84, 20.99], [3.16, 6.22, 21.51], [6.34, 2.92, 21.51], [-1.26, 5.11, 21.52], [1.89, 1.81, 21.51], [3.82, 5.11, 23.73], [2.57, 7.31, 23.79], [7.57, 2.88, 23.79], [-2.49, 2.88, 23.58], [-3.76, 5.08, 23.58], [1.24, 0.76, 23.79], [0.01, 2.96, 23.58], [-1.26, 5.11, 23.91], [-2.58, 7.28, 23.58], [2.52, 2.94, 23.73], [1.28, 5.16, 23.58], [-0.04, 7.29, 23.58], [5.05, 2.9, 23.73], [4.41, 1.14, 13.72], [1.25, 4.35, 13.68], [-6.37, 6.61, 13.66], [5.65, 5.49, 13.64], [0.16, 5.52, 14.4], [-2.4, 6.18, 14.4], [-1.65, 3.63, 14.36], [3.32, 2.31, 14.36], [0.73, 2.85, 14.32], [-4.8, 6.92, 14.35], [-4.25, 4.49, 14.32], [2.04, 7.26, 14.36], [2.79, 4.74, 14.36], [-1.1, 1.19, 14.39], [5.17, 3.99, 14.37], [-0.36, 8.0, 14.39], [-1.31, 5.1, 15.35], [1.86, 1.84, 15.3], [3.16, 6.22, 15.33], [6.28, 2.92, 15.32], [-0.67, 2.56, 15.64], [-3.82, 5.85, 15.63], [3.77, 3.66, 15.65], [0.59, 6.95, 15.61], [6.69, 4.29, 16.56], [0.5, 1.49, 16.55], [-0.31, 4.08, 16.57], [3.54, 7.58, 16.55], [-2.67, 4.78, 16.57], [2.86, 0.82, 16.55], [2.26, 3.2, 16.55], [4.92, 2.59, 16.57], [4.12, 5.19, 16.56], [-0.89, 6.47, 16.57], [1.76, 5.88, 16.55], [7.28, 1.9, 16.55], [-6.34, 6.58, 17.46], [-3.18, 3.29, 17.48], [-1.91, 7.67, 17.47], [1.24, 4.39, 17.47], [-1.28, 5.12, 17.93], [1.88, 1.83, 17.91], [3.15, 6.21, 17.92], [6.31, 2.92, 17.92], [0.84, 3.02, 18.76], [-1.79, 3.61, 18.78], [-0.99, 1.04, 18.76], [-2.32, 6.31, 18.78], [-4.94, 6.9, 18.76], [-4.15, 4.32, 18.77], [5.27, 4.12, 18.78], [2.64, 4.71, 18.77], [3.44, 2.13, 18.77], [2.11, 7.4, 18.76], [-0.52, 7.99, 18.77], [0.28, 5.42, 18.78], [-0.64, 2.56, 19.81], [-3.8, 5.84, 19.81], [3.79, 3.65, 19.81], [0.63, 6.93, 19.81], [-6.32, 6.57, 20.03], [5.68, 5.48, 20.05], [4.43, 1.1, 20.04], [1.26, 4.37, 20.04], [5.12, 4.35, 0.64], [3.86, 6.55, 0.66], [-6.28, 6.55, 0.71], [-1.2, 2.19, 0.63], [-2.51, 4.32, 0.68], [-3.73, 6.52, 0.62], [1.3, 2.18, 0.68], [0.1, 4.35, 0.66], [-1.23, 6.59, 0.68], [3.82, 2.16, 0.64], [2.58, 4.37, 0.65], [1.28, 6.54, 0.64], [6.36, 2.14, 0.67], [6.42, 3.6, 2.69], [5.14, 5.78, 2.72], [-4.96, 5.79, 2.7], [0.09, 1.42, 2.72], [-1.17, 3.61, 2.7], [-2.43, 5.79, 2.69], [2.62, 1.41, 2.69], [1.37, 3.6, 2.72], [0.09, 5.79, 2.7], [5.14, 1.43, 2.72], [3.88, 3.6, 2.7], [2.62, 5.8, 2.69], [1.35, 7.98, 2.71], [-2.4, 2.85, 4.75], [-3.66, 5.04, 4.74], [1.4, 0.66, 4.74], [0.12, 2.85, 4.76], [-1.13, 5.05, 4.76], [-2.39, 7.24, 4.74], [2.66, 2.85, 4.76], [1.4, 5.04, 4.75], [0.13, 7.23, 4.75], [5.19, 2.86, 4.77], [3.92, 5.03, 4.76], [2.66, 7.23, 4.75], [7.71, 2.85, 4.75], [-1.1, 2.08, 6.82], [-2.36, 4.29, 6.79], [-3.6, 6.5, 6.77], [1.43, 2.1, 6.8], [0.17, 4.29, 6.8], [-1.08, 6.5, 6.8], [3.96, 2.11, 6.83], [2.7, 4.29, 6.82], [1.44, 6.48, 6.8], [6.48, 2.1, 6.81], [5.24, 4.29, 6.83], [3.97, 6.47, 6.78], [-6.14, 6.48, 6.78], [0.22, 1.32, 8.86], [-1.09, 3.5, 8.81], [-2.3, 5.75, 8.82], [2.75, 1.36, 8.89], [1.48, 3.54, 8.84], [0.21, 5.72, 8.83], [5.26, 1.36, 8.9], [4.01, 3.55, 8.89], [2.73, 5.74, 8.86], [1.49, 7.95, 8.8], [6.53, 3.51, 8.94], [5.26, 5.71, 8.85], [-4.79, 5.76, 8.76], [1.55, 0.65, 10.95], [0.26, 2.79, 10.8], [-1.06, 4.86, 10.78], [-2.22, 7.13, 11.13], [2.75, 2.8, 10.91], [1.45, 4.93, 10.99], [0.34, 7.26, 10.8], [5.25, 2.78, 11.02], [3.98, 5.06, 10.96], [2.9, 7.33, 10.72], [7.88, 2.83, 11.1], [-2.38, 2.76, 11.02], [-3.51, 4.95, 10.8], [-0.42, 6.06, 12.62], [-3.81, 6.03, 12.82], [-0.8, 2.49, 12.84], [3.82, 3.64, 12.85], [8.27, 0.02, 12.59]]}, "notes_on_the_results": {"doubts": ["In PBEsol and RPBE, no value that counts from the lowest state at the interface is given. Another form or spin state lies over 0.05 eV below r²SCAN's lowest there, in those methods."]}, "run_times": ["search for forms and paths on the learned potential PET-MAD, 24 runs (107 to 176 atoms): 1 to 5,309 s each on 8 vCPUs (AMD EPYC, AMD EPYC 9755).", "search for forms and paths on the learned potential PET-MAD, 2 runs (174 to 176 atoms): 5,588 to 10,623 s each on 16 vCPUs (AMD EPYC 9755).", "force constants on the learned potential PET-MAD, from which DFT's optimiser starts, 32 runs (174 to 176 atoms): 71 to 314 s each on 8 vCPUs (AMD EPYC 9755).", "r²SCAN relaxations of forms, paths and saddles in the DFT code, 38 runs (174 to 176 atoms): 22 to 237 s each on one H100.", "r²SCAN single point, with a search for lower electronic states, in the DFT code, 22 runs (107 to 176 atoms): 33 to 67 s each on one H100.", "PBEsol stresses of the perfect crystal, for its lattice, in the DFT code (1 atoms): 4 s on 16 vCPUs (AMD EPYC).", "PBEsol single point, with a search for lower electronic states, in the DFT code, 11 runs (107 to 176 atoms): 25 to 70 s each on one H100.", "RPBE stresses of the perfect crystal, for its lattice, in the DFT code (1 atoms): 5 s on 16 vCPUs (AMD EPYC).", "RPBE single point, with a search for lower electronic states, in the DFT code, 11 runs (107 to 176 atoms): 27 to 67 s each on one H100.", "r²SCAN single point, with a search for lower electronic states, in the DFT code, 2 runs (108 to 175 atoms): 441 to 861 s each on 16 vCPUs (AMD EPYC).", "PBEsol single point, with a search for lower electronic states, in the DFT code, 2 runs (108 to 175 atoms): 281 to 433 s each on 16 vCPUs (AMD EPYC).", "RPBE single point, with a search for lower electronic states, in the DFT code, 2 runs (108 to 175 atoms): 298 to 489 s each on 16 vCPUs (AMD EPYC).", "r²SCAN relaxations of forms, paths and saddles in the DFT code, 8 runs (107 to 108 atoms): 387 to 965 s each on 16 vCPUs (AMD EPYC 9755, Intel Xeon 6975P-C)."]}